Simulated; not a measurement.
{"material": "amorphous Al₅₂Si₃₅Hf₁₃ oxynitride with 50% N", "nominal_atomic_percent": {"Al": 21.74, "Hf": 5.43, "N": 29.1, "O": 29.1, "Si": 14.63}, "how_its_cells_were_made": "The learned potential PET-MAD-S 1.6 cooled 6 melts of about 100 atoms (starting temperature 3800 to 4200 K) at 84 to 93 K/ps, with its pressure corrected to DFT's, to 45% of their starting temperature, and then to 300 K in a few ps. VASP, in r²SCAN+rVV10 without spin, then relaxed each glass's atoms and volume at 0 K. Springs kept the hot anions from pairing. So fast a quench leaves more disorder than a real glass has, and the composition may really crystallise or unmix.", "cell": "Number 5 of 6. One cell's values scatter about the glass's.", "atoms_in_the_cell": {"Al": 22, "Hf": 5, "N": 28, "O": 29, "Si": 14}, "structure": {"method": "A learned potential's quench, last relaxed in r²SCAN+rVV10 by our DFT code.", "cubic_cell_side_angstrom": 10.355, "positions_angstrom": {"Al": [[0.49, 7.94, 0.11], [1.72, 9.92, 7.11], [5.06, 5.17, 1.98], [3.91, 0.19, 2.26], [9.23, 3.22, 5.46], [9.08, 2.55, 2.2], [9.26, 7.85, 7.35], [5.05, 5.73, 5.16], [9.96, 8.13, 2.61], [1.65, 6.83, 8.0], [6.56, 9.34, 7.79], [4.6, 3.01, 0.39], [1.57, 2.23, 1.56], [2.73, 1.14, 4.39], [8.61, 10.35, 1.22], [6.71, 6.82, 9.18], [4.1, 7.48, 0.81], [2.01, 3.95, 6.47], [6.22, 2.18, 2.53], [2.61, 7.01, 3.71], [0.31, 9.47, 4.98], [0.17, 3.38, 8.28]], "Hf": [[10.33, 4.93, 2.84], [2.07, 5.43, 0.53], [9.35, 5.36, 10.23], [4.43, 5.05, 8.35], [3.62, 9.08, 9.03]], "N": [[0.9, 7.93, 4.11], [4.2, 5.07, 3.6], [1.85, 3.94, 2.32], [0.17, 6.45, 1.39], [4.23, 0.12, 4.09], [0.73, 4.41, 9.81], [1.68, 5.46, 4.49], [10.24, 9.48, 6.86], [4.09, 4.92, 0.29], [2.26, 7.45, 9.83], [2.66, 8.29, 7.2], [9.96, 9.13, 1.12], [5.22, 9.15, 6.55], [9.02, 1.35, 5.49], [5.08, 1.46, 6.41], [2.57, 5.3, 7.59], [6.94, 9.32, 1.11], [6.52, 5.21, 8.48], [9.39, 5.89, 4.39], [6.97, 2.49, 8.32], [2.98, 2.95, 4.99], [2.55, 0.35, 8.54], [4.37, 2.73, 8.83], [5.14, 1.31, 1.3], [4.13, 9.34, 0.81], [5.56, 0.08, 9.01], [7.88, 1.29, 2.71], [9.73, 1.69, 8.22]], "O": [[5.62, 6.92, 1.8], [7.68, 6.76, 0.35], [5.03, 7.38, 9.47], [8.01, 1.13, 0.03], [8.08, 7.57, 2.91], [3.9, 7.48, 4.77], [10.08, 7.22, 8.95], [9.36, 9.72, 3.82], [1.86, 2.74, 7.86], [8.93, 4.26, 8.54], [5.7, 2.65, 4.12], [2.92, 6.96, 2.01], [8.9, 4.18, 1.49], [10.31, 1.72, 1.36], [4.85, 6.56, 6.8], [2.37, 1.08, 2.64], [2.67, 2.27, 0.19], [8.34, 7.83, 5.75], [1.64, 0.25, 5.43], [6.86, 10.23, 4.79], [9.66, 3.22, 3.74], [7.84, 3.98, 6.19], [0.31, 6.79, 6.66], [7.92, 0.14, 7.75], [5.94, 3.69, 1.58], [0.24, 3.79, 6.43], [4.98, 4.2, 6.24], [6.59, 6.15, 4.5], [7.59, 7.99, 8.22]], "Si": [[9.36, 0.6, 6.96], [7.47, 4.05, 7.76], [8.0, 6.84, 4.54], [8.19, 1.48, 8.86], [4.09, 7.92, 6.33], [0.44, 6.51, 5.07], [5.33, 0.04, 5.36], [4.77, 2.83, 5.41], [7.07, 7.71, 1.57], [8.22, 0.53, 4.22], [5.49, 1.66, 8.1], [5.64, 10.24, 0.44], [2.74, 4.26, 3.76], [2.79, 1.97, 8.93]]}}, "density": {"method": "The volume that VASP's r²SCAN+rVV10 gave after the learned potential's quench.", "known_error": "It was 4% from the measured density (root mean square) in 45 oxide glasses and dense films.", "g_per_cm3": 4.09}, "thermal_conductivity": {"method": "Calculated by the harmonic theory of Allen and Feldman, in r²SCAN+rVV10 without spin, by our plane-wave PAW DFT code. That relaxed the cell's atoms again at its volume, to 0.003 eV/Å, and found its force constants by perturbation theory, at 500 eV and Γ. They were interpolated to 4×4×4 wavevectors, with the long-ranged forces of the Born charges. A mode's diffusivity sums its couplings to the others by the heat flux, and we gave that sum's delta function a Gaussian's standard deviation of 1.6 meV, which is four spacings of the lower half of the modes. The modes have Bose–Einstein statistics, and the structure is frozen at every temperature. Anharmonicity, the long free paths of sound waves, any electrons' heat and a film's interfaces are left out.", "known_error": "It usually reads low, and it failed its check on films. For about 55 bulk oxide glasses at room temperature, it gave a median 0.8 of the measured value, and 0.65 to 1.1 for eight in ten. About a quarter of those were measured as diffusivities, which we multiplied by our own heat capacities. For 19 oxide and nitride films the median was 0.8 too, but that range was 0.5 to 1.6, and it predicted the changes between one laboratory's films no better than assuming none. In–Zn and In–Ga–Zn oxides read 0.45 to 0.75, and no oxide of Hf or Zr could be checked. Other temperatures are nearly unchecked, and the cold values can be much lower still, as Si₃N₄'s was at 100 K.", "at_300_k_w_per_m_k": 1.16, "along_x_y_and_z_at_300_k_w_per_m_k": [1.14, 1.13, 1.21], "by_temperature_w_per_m_k": {"100 K": 0.428, "150 K": 0.692, "200 K": 0.896, "250 K": 1.05, "300 K": 1.16, "400 K": 1.31, "500 K": 1.39, "600 K": 1.45}}, "dielectric_response": {"method": "Perturbation theory in r²SCAN+rVV10 by our DFT code, on a shifted 2×2×2 mesh, with the ions' part from the harmonic modes at Γ. One soft mode can dominate that part in a cell.", "known_error": "These weren't themselves checked against measurements. In 356 oxide cells both constants were a median 2% above those of a method in VASP, whose static constant erred by about 25% against measured oxides. That one was 1.6 to 1.8 times too high for five of nine films with much La or Zr, and only 0.4 to 0.6 of the four highest measured constants, those of Nb₂O₅, SrTa₂O₆, LaLuO₃ and a bismuth borate.", "electronic_dielectric_constant": 3.74, "static_dielectric_constant": 11.8, "mean_born_charges_e": {"Al": 2.81, "Hf": 4.37, "N": -2.46, "O": -2.08, "Si": 3.25}}, "run_times": ["r²SCAN+rVV10 relaxation, perturbation theory with a field and Allen–Feldman sums in our DFT code (98 atoms): 365 s on 16 vCPUs (AMD EPYC)."]}